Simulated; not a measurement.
{"formula": "LaMg4In15", "space_group": "P4/mmm", "property": "relaxed structure and formation energy", "method": {"name": "r²SCAN", "program": "dft", "known_error": "On alloys and other crystals with few anions or none in our tests, it missed measured formation enthalpies by 0.05 eV per atom and volumes by 1.5% on average. Its competing phases and elements may have used any of our builds. Put on one zero, their energies agreed within 0.13 meV per atom in nine of ten, but about one magnetic run in fifty ended in another state."}, "notes": ["A learned potential took the relaxation's first steps, and DFT finished it. No distortion of lower symmetry was looked for, except any that an order of spins or orbitals brings, so the crystal may be unstable against one.", "The hull is built from a list of measured and predicted phases of these elements, in the same method. Most of those were relaxed by a learned potential and then loosely by DFT, which in a few left the potential's cell as it was.", "The states at the Fermi level are averaged over about 0.1 eV.", "A label such as Mg1 counts that element's sites, in the structure's order.", "The formation energy is relative to double hcp La, hcp Mg and tetragonal In.", "Our list of phases has no other structure of this formula, so none was compared."], "structure": {"cell": {"a": 4.62, "c": 23.276}, "sites": [["La", "1a", 0, 0, 0], ["Mg", "2g", 0, 0, 0.2028], ["Mg", "2g", 0, 0, 0.4022], ["In", "1c", 0.5, 0.5, 0], ["In", "2e", 0, 0.5, 0.5], ["In", "2h", 0.5, 0.5, 0.2048], ["In", "2h", 0.5, 0.5, 0.4022], ["In", "4i", 0, 0.5, 0.108], ["In", "4i", 0, 0.5, 0.3029]], "relaxed_in": "r²SCAN", "before_relaxation": {"source": "a calculated one from the Alexandria database", "space_group": "P4/mmm", "cell": {"a": 4.685, "c": 23.192}, "sites": [["La", "1a", 0, 0, 0], ["Mg", "2g", 0, 0, 0.203], ["Mg", "2g", 0, 0, 0.4013], ["In", "1c", 0.5, 0.5, 0], ["In", "2e", 0, 0.5, 0.5], ["In", "2h", 0.5, 0.5, 0.206], ["In", "2h", 0.5, 0.5, 0.4026], ["In", "4i", 0, 0.5, 0.1071], ["In", "4i", 0, 0.5, 0.3031]]}}, "values": {"formation_energy_eV_per_atom": -0.161, "energy_above_hull_meV_per_atom": 29, "cohesive_energy_eV_per_atom": 2.5, "band_gap_eV": 0.0, "states_at_fermi_level_per_eV_per_atom": 0.41, "unenhanced_sommerfeld_coefficient_mJ_per_K2_per_mol_of_atoms": 0.97, "density_g_per_cm3": 6.55, "volume_Å3_per_atom": 24.84, "magnetic_order": "none", "dimensions_of_bonding": 3, "is_polar": false, "nearest_neighbours_Å": {"Mg–In": 3.19, "In–In": 3.23, "La–In": 3.27}, "neighbours": {"La": "12 In (4 at 3.27 and 8 at 3.41 Å) [cuboctahedron]", "Mg1 and Mg2": "12 In at 3.19 to 3.28 Å [cuboctahedron]", "In1": "4 La at 3.27 Å and 8 In at 3.41 Å [cuboctahedron]", "In2, In3 and In4": "8 In at 3.23 to 3.27 Å and 4 Mg at 3.24 to 3.27 Å [cuboctahedron]", "In5": "2 Mg at 3.19 Å, 8 In (2 at 3.23, 4 at 3.27 and 2 at 3.41 Å) and 2 La at 3.41 Å [cuboctahedron]", "In6": "8 In (2 at 3.25 and 6 at 3.27 Å) and 4 Mg (2 at 3.27 and 2 at 3.28 Å) [cuboctahedron]"}, "lowest_mixture_of_other_formulas": [{"formula": "Mg2In5", "space_group": "P4/mbm", "share_of_atoms": 0.7, "formation_energy_eV_per_atom": -0.096, "structure_is_by_analogy": true}, {"formula": "LaIn6", "space_group": "P4/nbm", "share_of_atoms": 0.233, "formation_energy_eV_per_atom": -0.353, "structure_is_by_analogy": true}, {"formula": "LaIn3", "space_group": "P6_3/mmc", "share_of_atoms": 0.067, "formation_energy_eV_per_atom": -0.598, "structure_is_by_analogy": true}], "energy_above_that_mixture_meV_per_atom": 29}, "notes_on_the_results": {"notes": ["The relaxed crystal is itself among the listed phases, one from Alexandria.", "No moments survive from a start with parallel spins."]}, "run_times": {"relaxation_and_ground_state": ["The learned potential PET-MAD, first guess at the structure, which DFT may not use (20 atoms): 12 s on 4 vCPUs (Intel Xeon).", "r²SCAN single point, 3 runs (20 atoms): from 17 s (64 k-points, light settings) to 34 s (64 k-points, spin-polarised, light settings) on 4 vCPUs, summing to 72 s.", "r²SCAN single point (20 atoms, 392 k-points): 16 s on 16 vCPUs (AMD EPYC).", "r²SCAN relaxation, 2 runs (20 atoms): 8 s (72 k-points, 4 steps) and 33 s (392 k-points, 5 steps) on 16 vCPUs (AMD EPYC).", "r²SCAN single point with band energies (20 atoms, 98 k-points, bands at 62 k-points): 20 s on 16 vCPUs (AMD EPYC).", "Together these used 26 vCPU-minutes."]}}